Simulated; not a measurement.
{"formula": "AcFeTh2N5", "space_group": "I4/mcm", "property": "Bader charges", "method": {"name": "r²SCAN, with Bader's analysis of the density", "program": "our DFT code", "known_error": "In our tests on over 100 crystals, our DFT code's and VASP's mean charges of an element differed by 0.01 e in the median, and by about 0.3 e at most, in perchlorates, where our DFT code's match a calculation with all the electrons."}, "notes": ["Sites are numbered by element in the order of the structure's list, and are given only where an element's atoms differ by 0.05 e or more.", "A range is over the atoms of one site, which the magnetic order or its distortion makes unlike.", "A Bader charge is not an oxidation state: in a salt it's usually smaller, and in an alloy it also counts how the atoms share the space.", "Our own script averages the atoms' charges, and gives any maximum of the density on a bond between two like atoms of a non-metal or metalloid to those atoms.", "Electrons between the atoms, as in an electride, count as an atom's unless the density has a maximum there.", "The values leave out spin–orbit coupling.", "The remaining notes are on the crystal's structure and ground state.", "r²SCAN can give a metal moments that are too large, or that the real one lacks, and can choose the wrong order."], "caution": "The crystal's structure or ground state is in some doubt; see the notes after the results.", "structure": {"cell": {"a": 6.869, "c": 11.387}, "sites": [["Fe", "4b", 0, 0.5, 0.25], ["Ac", "4a", 0, 0, 0.25], ["Th", "8h", 0.1768, 0.6768, 0], ["N", "4c", 0, 0, 0], ["N", "16l", 0.1411, 0.6411, 0.3598]], "relaxed_in": "r²SCAN", "starting_structure": "a calculated one from the Alexandria database"}, "values": {"mean_charges_e": {"Fe": 1.34, "Ac": 2.08, "Th": 2.38, "N": -1.63}, "charges_of_unlike_sites_e": {"N1": -1.77, "N2": {"from": -1.64, "to": -1.56}}, "mean_basin_volumes_Å3": {"Fe": 9.2, "Ac": 21.5, "Th": 17.6, "N": 13.7}}, "ground_state": {"method": "r²SCAN", "program": "our DFT code", "energy_above_hull_meV_per_atom": 35, "magnetic_order": "antiferromagnetic"}, "notes_on_the_results": {"notes": ["The remaining notes are on the crystal's structure and ground state.", "A distortion to a lower symmetry strains the crystal by up to 1.2% and shifts atoms by up to 0.03 Å, which is averaged out in the structure that is given."]}, "run_times": {"this_property": ["Our DFT code, r²SCAN single point with Bader charges (36 atoms, 216 k-points, spin-polarised): 8.1 min on 16 vCPUs (Intel Xeon)."]}}